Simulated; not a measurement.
{"formula": "Ag5Au6In", "space_group": "Immm", "property": "Bader charges", "method": {"name": "r²SCAN, with Bader's analysis of the density", "program": "our DFT code", "known_error": "In our tests on over 100 crystals, our DFT code's and VASP's mean charges of an element differed by 0.01 e in the median, and by about 0.3 e at most, in perchlorates, where our DFT code's match a calculation with all the electrons."}, "notes": ["Sites are numbered by element in the order of the structure's list, and are given only where an element's atoms differ by 0.05 e or more.", "A Bader charge is not an oxidation state: in a salt it's usually smaller, and in an alloy it also counts how the atoms share the space.", "Our own script averages the atoms' charges, and gives any maximum of the density on a bond between two like atoms of a non-metal or metalloid to those atoms.", "Electrons between the atoms, as in an electride, count as an atom's unless the density has a maximum there.", "The values leave out spin–orbit coupling."], "structure": {"cell": {"a": 4.142, "b": 8.253, "c": 12.426}, "sites": [["Ag", "2a", 0, 0, 0], ["Ag", "4i", 0, 0, 0.328], ["Ag", "4j", 0.5, 0, 0.1637], ["Au", "4h", 0, 0.2486, 0.5], ["Au", "8l", 0, 0.2514, 0.1672], ["In", "2d", 0.5, 0, 0.5]], "relaxed_in": "r²SCAN", "starting_structure": "a calculated one from the Alexandria database"}, "values": {"mean_charges_e": {"Ag": 0.19, "Au": -0.3, "In": 0.83}, "charges_of_unlike_sites_e": {"Ag1": 0.2, "Ag2": 0.16, "Ag3": 0.21, "Au1": -0.33, "Au2": -0.28}, "mean_basin_volumes_Å3": {"Ag": 16.0, "Au": 19.4, "In": 15.7}}, "ground_state": {"method": "r²SCAN", "program": "our DFT code", "energy_above_hull_meV_per_atom": 13, "magnetic_order": "none"}, "run_times": {"this_property": ["Our DFT code, r²SCAN single point with Bader charges (12 atoms, 400 k-points): 67 s on 4 vCPUs (Intel Xeon)."]}}